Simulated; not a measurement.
{"fragment": "CH3C(O)CHC(O)CO", "formula": "C5H4O3", "face": "Cu(111)", "about": "Part of a network of reactions for the thermal atomic layer deposition of Cu on itself. The slab was cut from the crystal at rev-vdW-DF2's lattice (a = 3.608 Å), and is 6.2 Å thick, with its lowest 50% of atoms held. In rev-vdW-DF2's tests of this slab with Cl, CO and an adatom, a finer k-mesh than the energies' moved an energy of adsorption by up to 0.02 eV (1.4%), a wider cell (where the site was the same) by 0.03 eV (2.2%), and more held layers by 0.04 eV (3.0%), where the percentages are of those energies' mean size.", "method": "Plane-wave PAW DFT. rev-vdW-DF2 made the structures and vibrations, from starts that learned potentials proposed, and r²SCAN+rVV10, optB88-vdW and RPBE are single points on those structures. optB88-vdW is close kin to rev-vdW-DF2, so their agreement shows little, and RPBE has no dispersion, so it binds large fragments too weakly. A star marks what is adsorbed. Each fragment is alone in its cell on a clean face, where a film that grows is crowded and rough. Energies are electronic, with no zero-point energy unless they say so. The slab is Cu64, with its lowest 32 atoms held, in a cell of 0.90 nm² by 25 Å, with a dipole correction. Its k-mesh is 2×2 shifted for structures and 4×4 shifted for energies, which are extrapolated from a Gaussian smearing of 0.2 eV. Each energy had a search for lower electronic states. rev-vdW-DF2's also tested for a magnet, and the other methods have spin only where it found one. Free molecules and solids were relaxed in rev-vdW-DF2 too, in cells and meshes of their own, and each method has one cutoff for them and the slab. Atoms count as bonded within 1.22 times the sum of their covalent radii plus 0.1 Å, and hollows of different stacking aren't told apart. Wavenumbers are with the slab held still, so by the reduced mass the stretch of a bond to one of its atoms is too low, by up to about half where that atom is much the lighter.", "search": "The learned potential PET-MAD relaxed 112 starts, which were made by docking it at random sites. It then tried 96 changes to the lowest. Another learned potential relaxed 144 more starts. DFT relaxed 5 of the proposed structures.", "known_errors": ["Against 9 binding energies of H, O and small molecules on Ru, Rh and Ir, derived from measurements, the mean absolute error was 0.33 eV (29% of the mean size) in rev-vdW-DF2, 0.49 (43%) in r²SCAN+rVV10, 0.33 (29%) in optB88-vdW and 0.29 (25%) in RPBE. In rev-vdW-DF2, all of them were too strong. RPBE's error is mostly that of NH₃ and two alkanes, which it binds too weakly or not at all. In rev-vdW-DF2, 7 differences between them of over 0.2 eV (0.61 on average) were 25% off, and 100% had the right sign. So rev-vdW-DF2 missed our pass mark (0.2 eV and 25%, with differences under 50% off and 85% right in sign). Trends between faces are barely tested. No measured case had a halogen, a precursor or a large ligand, or was on Mo or a compound.", "A random 75 early fragments were searched again, about three times as hard and from another seed. In rev-vdW-DF2 that found a state over 0.1 eV lower (3% of a mean formation energy) in 6 of them, by at most 0.8 eV. The larger ones among them had had about 50 to 65 starts on PET-MAD, where later ones have 112."], "first_starts_that_became_something_else_on_PET-MAD": {"cyclo[C(CH3)(O)C(O)C(O)CH]*": 1, "cyclo[C(CH3)CHC(O)C(O)O]*": 1}, "formation_energy_eV": {"reaction": "5 CH4(g) + 3 H2O(g) → CH3C(O)CHC(O)CO* + 11 H2(g)", "rev-vdW-DF2": 7.47, "r²SCAN+rVV10": 7.97, "optB88-vdW": 7.2, "RPBE": 9.69, "range": "2.49 eV, 31% of their mean size (0.77 eV without RPBE)", "signs": "agree"}, "in_rev-vdW-DF2": {"bonded": "O to 1 Cu (×2); C to 1 Cu (×2)", "bonds_to_the_slab_Å": {"O6–Cu(s)": [2.04], "C7–Cu(s)": [2.23], "O10–Cu(s)": [2.03], "C11–Cu(s)": [1.98]}, "own_bonds_Å": {"C1–C5": 1.5, "C5–O6": 1.26, "C5–C7": 1.45, "C7–C9": 1.43, "C9–O10": 1.27, "C9–C11": 1.54, "C11–O12": 1.2}, "bader_charge_e": -0.82, "bader_charges_e": {"C1": 0.0, "C5": 0.83, "O6": -1.12, "C7": -0.15, "C9": 0.78, "O10": -1.1, "C11": 0.84, "O12": -1.06}, "work_function_eV": {"clean": 5.02, "with_it": 4.75}, "d_band_centre_of_the_bonded_atoms_when_clean_eV": -2.44, "largest_move_of_a_slab_atom_Å": 0.13, "wavenumbers_cm-1": "45 51 75 78 95 137 178 200 212 223 250 324 393 459 537 564 585 683 799 825 898 970 993 1069 1179 1334 1361 1406 1420 1421 1496 1707 2941 3004 3045 3057", "poses_and_their_eV_above_it_on_the_structures_mesh": [["O to 1 Cu (×2); C to 1 Cu (×2)", 0.0], ["O to 1 Cu (×2); C to 1 Cu (×2)", 0.02], ["O to 1 Cu (×2); C to 1 Cu", 0.17], ["O to 2 Cu; O to 1 Cu; C to 1 Cu", 0.24]], "structure_Å": "C1 0.00 0.00 3.53; H2 -0.92 -0.60 3.49; H3 -0.23 1.05 3.32; H4 0.40 -0.07 4.56; C5 1.04 -0.51 2.57; O6 1.83 0.32 2.04; C7 1.10 -1.94 2.32; H8 0.30 -2.56 2.72; C9 2.36 -2.60 2.15; O10 3.51 -2.07 2.04; C11 2.30 -4.13 2.01; O12 2.23 -4.92 2.91; Cu(s) 2.39 0.15 0.08; Cu(s) 1.00 -2.12 0.09; Cu(s) 3.73 -2.09 0.02; Cu(s) 2.36 -4.41 0.05"}, "run_times": ["a search for a fragment's poses with the learned potential PET-MAD (76 atoms): 805 s on 16 vCPUs (Intel Xeon).", "relaxations with a learned potential, and not DFT (76 atoms): 39 s on one shared H100.", "rev-vdW-DF2 relaxation of a slab, 6 runs (64 to 76 atoms): 33 to 647 s each on 16 vCPUs (AMD EPYC, Intel Xeon).", "rev-vdW-DF2 single point on a slab, with a search for lower electronic states, 3 runs (64 to 76 atoms): 22 to 461 s each on 16 vCPUs (AMD EPYC).", "r²SCAN+rVV10 single point on a slab, with a search for lower electronic states, 2 runs (64 to 76 atoms): 210 to 328 s each on 16 vCPUs (AMD EPYC, Intel Xeon).", "optB88-vdW single point on a slab, with a search for lower electronic states, 2 runs (64 to 76 atoms): 73 to 77 s each on 16 vCPUs (AMD EPYC, Intel Xeon).", "RPBE single point on a slab, with a search for lower electronic states, 2 runs (64 to 76 atoms): 50 to 51 s each on 16 vCPUs (AMD EPYC).", "rev-vdW-DF2 force constants of an adsorbate by finite differences in the DFT code, 2 runs (76 atoms): 670 to 694 s each on 16 vCPUs (AMD EPYC, Intel Xeon)."]}